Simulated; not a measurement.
{"formula": "NaPrTe2", "space_group": "Fd-3m", "property": "surface energy and band edges", "of": {"face": "(3 1 1)", "terminations": ["3 Te (out of 4 Te), with NaPr3 at 0.97 Å beneath it as cut", "Te (out of 4 Te), with Na3Pr at 0.95 Å beneath it as cut"]}, "method": {"name": "r²SCAN+rVV10 on a slab", "program": "our DFT code"}, "notes": ["The cut shares one plane's atoms unevenly between the two sides, and a face that ends in a whole plane can have very different values.", "The cut breaks 8.7 Na–Te (3.24 Å) and 5.8 Pr–Te (3.20 Å) bonds per nm², for the two new faces together.", "The slab's two sides differ, so its energy and stress are their means, and any pair of numbers is in the order of the terminations.", "The slab is bare and stoichiometric. A learned potential (PET-OMat) chose its cut.", "The values leave out spin–orbit coupling.", "The remaining notes are on the crystal's structure and ground state.", "Pr is calculated as trivalent, with its 4f electrons held in the core, so their moment and levels are left out. Its PAW file is pslibrary's, regenerated with an added f projector that was set by agreement with VASP.", "The gap in r²SCAN+rVV10 is typically 20 to 30% too narrow, by our tests.", "With spin–orbit coupling a gap in r²SCAN+rVV10 is usually too narrow, so it needn't be nearer the real one than the gap without.", "The ground state's values with spin–orbit coupling are our DFT code's without it, plus the changes that VASP finds in r²SCAN, since our DFT code can't add it with our PAW files that hold 4f electrons in the core."], "caution": "Some of these results are doubtful; see the notes after them.", "structure": {"origin_choice": 2, "cell": {"a": 12.869}, "sites": [["Na", "16c", 0, 0, 0], ["Pr", "16d", 0.5, 0.5, 0.5], ["Te", "32e", 0.2516, 0.2516, 0.2516]], "relaxed_in": "r²SCAN+rVV10", "starting_structure": "a measured one from the Crystallography Open Database", "slab": {"atoms": 80, "thickness_A": 19.4, "surface_cell": {"a": 9.1, "b": 15.76, "gamma": 106.8}}}, "values": {"mean_surface_energy_J_per_m2": null, "ionisation_energy_eV": null, "electron_affinity_eV": null}, "ground_state": {"method": "r²SCAN+rVV10", "program": "our DFT code", "energy_above_hull_meV_per_atom": 0, "magnetic_order_without_4f_moments": "none"}, "notes_on_the_results": {"notes": ["As cut, the slab has an electric field inside, from a polar cut or from charge that passes between its sides, and it wasn't relaxed. Another termination of this face needn't have one. Such a field tilts a slab's levels, and makes its energy depend on its thickness. So its figures are unreliable, and none is given as a value.", "The remaining notes are on the crystal's structure and ground state.", "The ground state's band edges weren't searched for again with spin–orbit coupling, so its gap with that may be too wide."], "on_the_method": {"known_error": "None applies, since it gives no value."}}, "run_times": {"this_property": ["The learned potential PET-OMat, first guess at the structure, which DFT may not use (16 atoms): 7 s on 4 vCPUs (Intel Xeon).", "The learned potential PET-OMat, screening and relaxations of candidate slabs, 4 runs (at most 128 atoms): from 56 s to 3.9 min (both of those: 1 face) on 16 vCPUs (AMD EPYC), summing to 8.2 min.", "Our DFT code, r²SCAN+rVV10 relaxation in a fixed cell, 8 runs (cell with vacuum): from 20 s (32 atoms, 4 k-points, 4 steps) to 3.9 min (96 atoms, 4 k-points, 5 steps) on 16 vCPUs, summing to 15 min.", "Our DFT code, r²SCAN+rVV10 single point, 23 runs: from 8 s (32 atoms, 9 k-points, cell with vacuum) to 12 min (96 atoms, 18 k-points, cell with vacuum) on 16 vCPUs, summing to 61 min.", "Our DFT code, r²SCAN+rVV10 single point, 4 runs: from 21 s (16 atoms, 36 k-points) to 33 s (16 atoms, 42 k-points) on 4 vCPUs (AMD EPYC), summing to 1.8 min.", "Our DFT code, r²SCAN+rVV10 single point with band energies, 4 runs (cell with vacuum): from 32 s (48 atoms, 9 k-points, bands at 8 k-points) to 6.3 min (96 atoms, 8 k-points, bands at 9 k-points) on 16 vCPUs (AMD EPYC), summing to 14 min.", "Our DFT code, r²SCAN+rVV10 single point with band energies, 2 runs (16 atoms, bands at 1 k-point): 11 s (16 k-points) and 12 s (3×3×3 k-mesh) on 4 vCPUs (AMD EPYC).", "Our DFT code, HSE06 single point, 2 runs: 49 s (16 atoms, 3×3×3 k-mesh) and 13 min (32 atoms, 4 k-points, cell with vacuum) on 16 vCPUs (AMD EPYC).", "Our DFT code, HSE06 single point, 3 runs (64 atoms, cell with vacuum): from 7.5 min (1 k-point) to 56 min (2 k-points) on 32 vCPUs, summing to 72 min.", "Together these used 68 vCPU-hours.", "These runs were for 7 cuts of its faces together."]}}